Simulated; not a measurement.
{"formula": "Sr2Ti2O5", "space_group": "P4/mmm", "property": "surface energy and work function", "of": {"face": "(0 0 1)", "termination": "half a plane of Sr, with 2 O at 1.76 Å beneath it as cut"}, "method": {"name": "r²SCAN on a slab", "program": "dft", "known_error": "In our r²SCAN tests on four faces of Fe and Ni, work functions were 0.25 to 1.0 eV too low, and Fe's mean surface energy matched measurement; other magnets' are untested."}, "notes": ["The slab was started in the crystal's magnetic order, and no other was tried at the face.", "The surface stress is rough: in our test on one face of a metal, it went from 0.8 to 1.9 N/m with the mesh and the thickness.", "The cut leaves half of one plane on each side, and a face that ends in a whole plane can have very different values.", "The cut breaks 26.0 Sr–O (2.64 Å) bonds per nm², for the two new faces together.", "The slab's atoms weren't shaken in DFT, so any distortion that orders the orbitals at the face may have been missed. In our tests with a U on six faces whose ions have a choice of orbitals, shaking lowered two surface energies, by 12 and 23%.", "The slab is bare and stoichiometric. A learned potential (PET-OMat) chose its cut and starting positions, from which r²SCAN relaxed it. A reconstruction may have been missed, and no other thickness was tried.", "The remaining notes are on the crystal's structure and ground state.", "Without a U, r²SCAN can turn an insulating oxide or halide with moments into a metal.", "r²SCAN can give a metal moments that are too large, or that the real one lacks, and can choose the wrong order."], "caution": "Some of these results are doubtful; see the notes after them.", "structure": {"cell": {"a": 3.921, "c": 7.63}, "sites": [["Sr", "1a", 0, 0, 0], ["Sr", "1b", 0, 0, 0.5], ["Ti", "2h", 0.5, 0.5, 0.2553], ["O", "1c", 0.5, 0.5, 0], ["O", "4i", 0, 0.5, 0.2689]], "relaxed_in": "r²SCAN", "starting_structure": "a calculated one from the Open Quantum Materials Database", "slab": {"atoms": 36, "thickness_A": 15.3, "surface_cell": {"a": 3.92, "b": 7.84, "gamma": 90.0}}}, "values": {"surface_energy_J_per_m2": 1.12, "work_function_eV": 2.79, "tensile_surface_stress_averaged_over_directions_N_per_m": 0.3, "outer_atoms_move_out_from_slab_middle_A": {"Sr": -0.16}}, "ground_state": {"method": "r²SCAN", "program": "dft", "energy_above_hull_meV_per_atom": 61, "magnetic_order": "antiferromagnetic"}, "notes_on_the_results": {"notes": ["Those differ slightly, which adds to the error of any difference between the runs, and can by itself fail a check.", "In r²SCAN+U (U = 1.4 eV on Ti) the crystal is a metal. Here it's relaxed and cut without the U, which our slabs keep only for closed shells, or for magnets with a clear gap. The slab's d or f electrons may still have settled in other orbitals than the crystal's, which isn't checked directly."]}, "run_times": {"this_property": ["The learned potential PET-OMat, first guess at the structure, which DFT may not use (18 atoms): 10 s on 4 vCPUs (AMD EPYC).", "The learned potential PET-OMat, screening and relaxations of candidate slabs, 4 runs: from 25 s (at most 96 atoms, 1 face) to 4.3 min (at most 96 atoms, 9 faces) on 16 vCPUs, summing to 8.0 min.", "r²SCAN relaxation in a fixed cell, 3 runs (spin-polarised, cell with vacuum): from 6.3 min (54 atoms, 30 k-points, 9 steps) to 7.5 min (36 atoms, 50 k-points, 8 steps) on 16 vCPUs (Intel Xeon), summing to 21 min.", "r²SCAN single point, 6 runs (spin-polarised): from 51 s (18 atoms, 952 k-points) to 9.4 min (54 atoms, 56 k-points, cell with vacuum) on 16 vCPUs, summing to 25 min.", "r²SCAN relaxation in a fixed cell (54 atoms, 30 k-points, spin-polarised, cell with vacuum, 6 steps): 54 min on 16 vCPUs (Intel Xeon).", "r²SCAN single point (54 atoms, 56 k-points, spin-polarised, cell with vacuum): 17 min on 16 vCPUs (Intel Xeon).", "Together these used 33 vCPU-hours.", "These runs were for 4 cuts of its faces together."]}}